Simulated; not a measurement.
{"what": "the Cl 2p, Hf 4f and S 2p XPS lines at a defect", "defect": "a dangling bond on O, backed by two Hf", "passivant": "Cl in place of the O", "place": "1.4 Å into the amorphous HfO₂ from interface 2, monolayer WS₂ over amorphous HfO₂", "stack": "amorphous HfO₂ on monolayer WS₂", "model": "The clean cell has 198 atoms and is 12.7 × 11.0 Å in the plane. It repeats 6 Å of monolayer WS₂ and 13 Å of amorphous HfO₂, with no vacuum. The periodic stack alternates unstrained monolayer WS₂ with amorphous HfO₂, whose outermost O atoms are 11 Å apart, across van der Waals gaps. One S atom has a weak bond of 2.9 Å to an exposed Hf. The oxide's faces have 2.9 hydroxyl groups per nm². The oxide was melted and quenched alone, between flat walls, on the learned potential NEP89, and then annealed on the learned potential PET-MAD, while a restraint kept the film from polarising along the normal. This one was chosen from 8 that r²SCAN+rVV10 relaxed, by their energies, gaps, built-in fields and odd coordinations. It was made with Mo, of which W then replaced all. r²SCAN+rVV10 aged it by keeping whichever of 294 local disturbances lowered it without ordering the glass further, and relaxed its atoms and its period. It is one model of many possible local structures.", "method": "XPS binding energies by ΔSCF in VASP 6.6.1, with plane waves to 420 eV and PAW potentials, in the screened hybrid HSE06, the meta-GGA r²SCAN and the GGA PBEsol, each self-consistent. A binding energy is the total energy with one core electron taken from one atom, less the ground state's, with the atoms held. The valence electrons relax about the hole. The hole is spherical and has no spin, and the other core electrons are frozen, so there are no multiplets, spin–orbit splittings, satellites or widths. The structures were relaxed beforehand in our DFT code's HSE06 with D3(BJ). The runs have the one k-point (¼, ¼, ¼). The electron leaves the cell, and the hole's periodic images are removed by this study's own solution of Komsa and Pasquarello's model, with the layers' calculated optical permittivities. That leaves a lone hole at its nearest interface, with the thick layer on each side going on for ever, and with any layer of under 8.5 Å between them as it is. No layer has free carriers. That model has 0.9 Å of vacuum on each side of the monolayer, which best fitted the calculated potential about holes in such stacks. The defect has the lowest form that a search found near its site, from starts that were built by rule or proposed by learned potentials. It's named as it was built, and its bonds show what it became. Only a few of the added and near atoms have a hole. Most near ones were picked for a bond to an added atom or for the largest change of their potential in our DFT code, so they aren't typical. Each charge has the spin that a search for lower electronic states found in our DFT code, and keeps it with the hole. Of the charges that stayed at the defect, those given are up to three that HSE06 has lowest as the Fermi level crosses the gap of monolayer WS₂, with the one at its top, and the neutral one of a bare O vacancy. None under −4 was tried, and those over +4 only for some impurities and added protons. The defect's own images are removed by that model too, with static permittivities, and its cell is lined up with the clean stack at the far atoms. The PAW files are Cl_GW, H, Hf_sv_GW, O, S_GW and W_sv_GW. VASP's warning from BRMIX comes once, as a charged cell's run starts from neutral atoms' densities, and is harmless there. Where mixing didn't settle, a run went on by direct minimisation, and any error from FEXCP is that first try's.", "known_errors": "Against measurements, this study's HSE06 values (r²SCAN's at metals) were off on average by 0.32 eV (28.4%) in 55 shifts of atoms at interfaces or defects (with the right sign in 50 of the 51 of 0.3 eV or more), 0.33 eV (12.1%) in 16 shifts between layers (with the right sign in 16 of the 16 of 0.3 eV or more) and 0.42 eV (42% of a typical shift of 1 eV) in 38 lines counted from another element's or from a metal's Fermi level. Our marks are 25% with nine right signs in ten for each of the first two groups, and 0.5 eV for the third. By those, the first misses. Without GeO₂'s values, whose miss led us to change Ge's PAW file, the first group was 0.29 eV (26.6%) off, and the first misses. 49 more measured values have no calculated one. A measured peak's assignment to a bonding is itself often inferred, and some were measured on another shell, as Ga's and Ge's 3d. As a test of the frozen core, HSE06's shifts between gas molecules were set against all-electron ΔSCF in PySCF: Cl 2p was, on average over 2 shifts, 0.04 eV (4%) too large; Hf 4f was, on average over 3 shifts, 0.29 eV (21%) too large; S 2p was, on average over 2 shifts, 0.52 eV (7%) too large. In r²SCAN, a cell of twice the area moved six shifts in three clean stacks by up to 0.04 eV (4% of a shift of 1 eV), and a 4 × 4 mesh of k-points by up to 0.01. A shift between two layers includes this model's interface dipole. Its error can only be judged from the band offsets, which have the functional's own error too. Over this study's defects the size checks average 0.02, 0.03 and 0.07 eV at charges 0, ±1 and ±2 (about 9, 3 and 6% of the initial-state changes), though far-reaching forms have none. At ±3 and ±4, where few have one, the correction for the defect's images averages 0.4 eV (25%). No higher charge has one, so those are the least sure. ", "conventions": "A shift is positive where the binding energy is higher, and counts from a layer's mean line in the clean stack: Hf 4f from that of the amorphous HfO₂ and S 2p from that of the monolayer WS₂. A mean line is that of the layer's regular inner atoms, with their mean initial state and the mean screening of up to three of them. A shift's initial-state part is that of the core's Kohn–Sham level in the ground state, and its final-state part is the rest, which comes from how the hole is screened. Each binding energy is calculated as a difference from the same line in a gas, and put on an absolute scale by the measured Cl 2p₃/₂ at 207.22 eV in HCl (as given in Jolly, Lawrence Berkeley Laboratory report LBL-2565, 1974, on an old scale that is probably about 0.2 eV low) and S 2p₃/₂ at 170.2 eV in H₂S (as given in Jolly, Lawrence Berkeley Laboratory report LBL-2565, 1974). A shift uses no measured value. The valence edge of monolayer WS₂ is the lone sheet's, at the layer's middle in the clean stack, in each functional's own bands, and a crystal's includes spin–orbit coupling. Its distance from this cell's last filled level is our DFT code's, with r²SCAN's for PBEsol. A measurement from the Fermi level is higher by that level's height over the edge. An IAO charge is an atom's charge in our DFT code's intrinsic atomic orbitals, in HSE06, without the hole. Atoms keep their numbers in the clean stack. A depth counts from the plane that divides two layers, which an interface's own atoms can lie on either side of. Interface 1 is monolayer WS₂ under amorphous HfO₂. Interface 2 is monolayer WS₂ over amorphous HfO₂. Added atoms follow the last. A change is an atom's binding energy with the defect, less its own in the clean stack. Places in Å count from the defect's centre, with z across the layers.", "mean_lines_of_the_clean_stack": [{"line": "S 2p", "layer": "monolayer WS₂", "inner_atoms": 31, "of_which_a_hole_counts_in_the_mean": 1, "shift_eV": "the zero", "S 2p₃/₂ binding energy from the valence edge of monolayer WS₂, eV": {"HSE06": 161.3, "r²SCAN": 161.44, "PBEsol": 161.71}, "standard_deviation_of_their_initial_state_shifts_in_PBEsol_eV": 0.07, "slope_of_the_layer's_initial_state_shifts_along_z_in_PBEsol_eV_per_nm": -0.07, "part of the line that is screening by the other layers, in the continuum model, eV": 0.13}, {"line": "Hf 4f", "layer": "amorphous HfO₂", "inner_atoms": 26, "of_which_a_hole_counts_in_the_mean": 3, "shift_eV": "the zero", "Hf 4f binding energy from the valence edge of monolayer WS₂, less that of gaseous HfF₄ from the vacuum, eV": {"HSE06": -10.35, "r²SCAN": -10.0, "PBEsol": -9.82}, "standard_deviation_of_their_initial_state_shifts_in_PBEsol_eV": 0.25, "slope_of_the_layer's_initial_state_shifts_along_z_in_PBEsol_eV_per_nm": 0.07, "part of the line that is screening by the other layers, in the continuum model, eV": 0.0}], "the_same_atoms_in_the_clean_stack": [{"atom": "Hf78", "place": "2.3 Å into the amorphous HfO₂ from interface 2", "bonds_angstrom": {"O156": 1.927, "O111": 1.99, "O150": 2.126, "O96": 2.154, "O101": 2.19, "O97": 2.239}, "iao_charge": 1.57, "Hf 4f shift, eV": {"HSE06": -0.16, "r²SCAN": -0.17, "PBEsol": -0.15}, "parts_of_PBEsol's_shift_eV": {"initial_state": -0.23, "final_state": 0.08}}, {"atom": "Hf81", "place": "2.5 Å into the amorphous HfO₂ from interface 2", "bonds_angstrom": {"O147": 2.019, "O142": 2.028, "O97": 2.094, "O136": 2.134, "O189": 2.168, "O163": 2.196, "O96": 2.426}, "iao_charge": 1.51, "Hf 4f shift, eV": {"HSE06": -0.19, "r²SCAN": -0.18, "PBEsol": -0.18}, "parts_of_PBEsol's_shift_eV": {"initial_state": -0.21, "final_state": 0.03}}, {"atom": "S34", "place": "1.5 Å into the monolayer WS₂ from interface 2", "bonds_angstrom": {"W42": 2.395, "W32": 2.395, "W41": 2.397}, "bond_angles_degrees": [83, 83, 83], "iao_charge": -0.19, "S 2p shift, eV": {"HSE06": 0.02, "r²SCAN": 0.02, "PBEsol": 0.02}, "parts_of_PBEsol's_shift_eV": {"initial_state": 0.04, "final_state": -0.02}}], "with_the_defect": [{"charge": "0", "net_spin_moment_mu_B": 0, "Fermi levels at which our DFT code's HSE06 has it lowest of the charges that stayed at the defect, in eV over the valence edge of monolayer WS₂ where that layer comes nearest, in a gap of 2.07 eV": [0.0, 2.07], "place": "1.0 Å into the amorphous HfO₂ from interface 2", "new_bonds_angstrom": {"Hf78–Cl199": 2.74, "Hf81–Cl199": 2.44}, "atoms_with_a_hole": [{"atom": "Cl199", "which": "added", "place": "1.0 Å into the amorphous HfO₂ from interface 2", "bonds_angstrom": {"Hf81": 2.445, "Hf78": 2.737}, "bond_angles_degrees": [94], "iao_charge": -0.35, "Cl 2p₃/₂ binding energy from the valence edge of monolayer WS₂, eV": {"HSE06": 197.15, "r²SCAN": 197.39, "PBEsol": 197.6}}, {"atom": "Hf78", "which": "bonded to the added Cl", "place": "2.3 Å into the amorphous HfO₂ from interface 2", "bonds_angstrom": {"O156": 1.908, "O111": 1.989, "O150": 2.044, "O96": 2.165, "O101": 2.182, "Cl199": 2.737}, "iao_charge": 1.5, "Hf 4f shift, eV": {"HSE06": -0.17, "r²SCAN": -0.18, "PBEsol": -0.17}, "parts_of_PBEsol's_shift_eV": {"initial_state": -0.21, "final_state": 0.04}, "change_eV": {"HSE06": -0.02, "r²SCAN": -0.01, "PBEsol": -0.02}, "parts_of_PBEsol's_change_eV": {"initial_state": 0.02, "final_state": -0.04}}, {"atom": "Hf81", "which": "bonded to the added Cl", "place": "2.6 Å into the amorphous HfO₂ from interface 2", "bonds_angstrom": {"O142": 2.004, "O147": 2.011, "O136": 2.098, "O189": 2.175, "O163": 2.189, "O96": 2.427, "Cl199": 2.445}, "iao_charge": 1.4, "Hf 4f shift, eV": {"HSE06": -0.31, "r²SCAN": -0.29, "PBEsol": -0.3}, "parts_of_PBEsol's_shift_eV": {"initial_state": -0.25, "final_state": -0.05}, "change_eV": {"HSE06": -0.12, "r²SCAN": -0.11, "PBEsol": -0.12}, "parts_of_PBEsol's_change_eV": {"initial_state": -0.04, "final_state": -0.08}}, {"atom": "S34", "which": "3.0 Å from the defect's centre", "place": "1.6 Å into the monolayer WS₂ from interface 2", "bonds_angstrom": {"W32": 2.382, "W41": 2.386, "W42": 2.393}, "bond_angles_degrees": [83, 83, 84], "iao_charge": -0.16, "S 2p shift, eV": {"HSE06": -0.1, "r²SCAN": -0.1, "PBEsol": -0.09}, "parts_of_PBEsol's_shift_eV": {"initial_state": -0.08, "final_state": -0.01}, "change_eV": {"HSE06": -0.12, "r²SCAN": -0.12, "PBEsol": -0.11}, "parts_of_PBEsol's_change_eV": {"initial_state": -0.12, "final_state": 0.01}}], "near_atoms_angstrom": {"Cl199": [0.0, 0.0, 0.0], "Hf81": [0.75, 1.74, -1.54], "Hf78": [-2.37, -0.39, -1.3], "O156": [-1.85, -2.02, -0.46], "O96": [-1.6, 1.48, -2.07], "S34": [-0.35, -1.49, 2.64], "H196": [-0.49, 3.01, 0.61], "O165": [2.39, -1.35, -1.51], "O189": [-0.44, 3.11, -0.34], "S44": [1.25, 1.28, 2.62], "S37": [-1.93, 1.28, 2.6], "O147": [2.54, 1.13, -2.24], "O163": [0.53, 0.76, -3.48], "O111": [-1.65, -0.91, -3.08], "O136": [2.17, 3.05, -0.72], "O177": [0.71, -2.15, -3.17], "O101": [-3.85, 0.64, -0.08]}, "PBEsol's initial-state changes of the near atoms' lines, with no hole, eV": {"Hf81 4f": -0.04, "Hf78 4f": 0.02, "O156 1s": 0.0, "O96 1s": 0.09, "S34 2p": -0.12, "O165 1s": -0.05, "O189 1s": 0.0, "S44 2p": -0.08, "S37 2p": -0.05, "O147 1s": 0.05, "O163 1s": 0.03, "O111 1s": 0.04, "O136 1s": 0.06, "O177 1s": 0.01, "O101 1s": 0.04}}], "agreement_of_the_functionals_on_the_changes": {"margin": 0.1, "all methods": {"on_each_atom's_sign": {"agree": 2, "disagree": 0, "too_close_to_tell": 1}, "on_each_pair's_order": {"agree": 0, "disagree": 0, "too_close_to_tell": 3}}, "r²SCAN against HSE06": {"on_each_atom's_sign": {"agree": 2, "disagree": 0, "too_close_to_tell": 1}, "on_each_pair's_order": {"agree": 0, "disagree": 0, "too_close_to_tell": 3}, "mean_difference": 0.00667, "mean_absolute_difference_as_percent_of_the_mean_size": null, "mean_absolute_difference_in_changes_between_atoms_as_percent_of_their_mean_size": null}, "PBEsol against HSE06": {"on_each_atom's_sign": {"agree": 2, "disagree": 0, "too_close_to_tell": 1}, "on_each_pair's_order": {"agree": 0, "disagree": 0, "too_close_to_tell": 3}, "mean_difference": 0.00333, "mean_absolute_difference_as_percent_of_the_mean_size": null, "mean_absolute_difference_in_changes_between_atoms_as_percent_of_their_mean_size": null}}, "median minutes for one hole on 32 CPUs, with each functional starting from the last one's orbitals": {"PBEsol": 5.2, "r²SCAN": 4.6, "HSE06": 27.1}, "run_times": ["single points of the ground state in VASP, in PBEsol, then r²SCAN, then HSE06, 2 runs (197 to 198 atoms): 2,594 to 2,627 s each on 32 vCPUs (AMD EPYC).", "single points with a core hole in VASP, in PBEsol, then r²SCAN, then HSE06, 11 runs (197 to 198 atoms): 1,820 to 3,406 s each on 32 vCPUs (AMD EPYC, Intel Xeon)."]}